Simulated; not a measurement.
{"formula": "Ti3SiC2", "space_group": "P6_3/mmc", "property": "the elastic constants, and the bulk, shear and Young's moduli, in a hybrid", "method": {"name": "small strains in a hybrid, starting from the crystal as relaxed in r²SCAN0", "program": "dft", "run_in": "r²SCAN0", "in_general": "The crystal is strained slightly along each independent direction, in the hybrid that relaxed it and its own magnetic order. Each cell's atoms are relaxed on a coarse k-mesh, and r²SCAN's change of stress on a fine one corrects for that, except in a magnetic or correlated insulator, or where a strain nearly closes r²SCAN's gap. The moduli are Hill's means at 0 K. The DFT code relaxes the crystal and each strained cell's atoms, and gives the stresses. Our own scripts combine them and fit the constants."}, "caution": "Some of these results are doubtful; see the notes after them.", "values": {"bulk_modulus_in_GPa": 212, "shear_modulus_in_GPa": 165, "Young's_modulus_in_GPa": 394}, "structure": {"cell": {"a": 3.046, "c": 17.549}, "sites": [["Ti", "2a", 0, 0, 0], ["Ti", "4f", "1/3", "2/3", 0.136], ["Si", "2b", 0, 0, 0.25], ["C", "4f", "1/3", "2/3", 0.5726]], "relaxed_in": "r²SCAN0", "starting_structure": "a measured one from the Crystallography Open Database"}, "notes_on_the_results": {"notes": ["The DFT code strained the relaxed crystal in r²SCAN0. Its largest moment is 0.11 μB. Its stresses are corrected for a coarse k-mesh by runs of r²SCAN. r²SCAN has next to no gap there, so that correction is rough. With unscreened exchange a metal's shear constants may be further off.", "Elastic constants in GPa (atoms relaxed under strains of about 2%, x along a and y in the plane of a and b): C₁₁ = 423, C₁₂ = 107, C₁₃ = 108, C₃₃ = 417, C₄₄ = 179.", "A polycrystal, by Hill's mean: bulk modulus 212 GPa, shear modulus 165 GPa, Young's modulus 394 GPa, Poisson's ratio 0.19.", "With 128 k-points on the coarse mesh in place of 98, the bulk and shear moduli are 211 and 165 GPa, and single strains' stiffnesses move by up to 9%.", "Held at the hybrid's lattice and not its own, and with its atoms relaxed, r²SCAN gives a bulk modulus of 212 GPa and a shear modulus of 157 GPa."], "on_the_method": {"caveats": ["The DFT code strained the relaxed crystal in r²SCAN0. Its largest moment is 0.11 μB. Its stresses are corrected for a coarse k-mesh by runs of r²SCAN.", "r²SCAN has next to no gap there, so that correction is rough. With unscreened exchange a metal's shear constants may be further off.", "With 128 k-points on the coarse mesh in place of 98, the bulk and shear moduli are 211 and 165 GPa, and single strains' stiffnesses move by up to 9%."]}}, "run_times": {"this_calculation": ["r²SCAN relaxation in a fixed cell for the elastic constants, 10 runs (12 atoms, 1,444 k-points, spin-polarised): from 30 s (3 steps) to 4.8 min (5 steps) on 16 vCPUs, summing to 19 min.", "r²SCAN0 relaxation in a fixed cell for the elastic constants, 5 runs (12 atoms, 98 k-points, spin-polarised): from 2.0 min (3 steps) to 8.5 min (5 steps) on 16 vCPUs, summing to 30 min.", "r²SCAN single point for the elastic constants, 18 runs (12 atoms, spin-polarised): from 12 s (98 k-points) to 33 s (128 k-points) on 4 vCPUs (Intel Xeon), summing to 6.4 min.", "r²SCAN single point for the elastic constants, 10 runs (12 atoms, 1,444 k-points, spin-polarised): 12 to 79 s each on 16 vCPUs, summing to 5.1 min.", "r²SCAN0 single point for the elastic constants, 6 runs (12 atoms, 128 k-points, spin-polarised): 85 s to 2.6 min each on 16 vCPUs (AMD EPYC), summing to 13 min.", "Together these used 18 vCPU-hours."]}}